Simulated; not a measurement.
{"formula": "Rb2PmBiS4", "space_group": "P2/m", "property": "relaxed structure and formation energy", "method": {"name": "r²SCAN+rVV10", "program": "Our DFT code, and our DFT code for spin–orbit coupling"}, "notes": ["A learned potential took the relaxation's first steps, and DFT finished it. No distortion of lower symmetry was looked for, except any that an order of spins or orbitals brings, so the crystal may be unstable against one.", "The values with spin–orbit coupling rest on a further run, with no atom moved. All the others leave it out. In our tests on four compounds of Pb, formation energies lay 0.12 eV per atom below measured enthalpies on average without the coupling, and 0.03 below with it.", "The hull is built from a list of measured and predicted phases of these elements, in the same method. Most of those were relaxed by a learned potential and then loosely by DFT, which in a few left the potential's cell as it was.", "The density takes Pm's mass number as 145.", "A label such as Rb1 counts that element's sites, in the structure's order.", "The formation energy is relative to bcc Rb, double hcp Pm, rhombohedral Bi and orthorhombic S₈.", "Our list of phases has no other structure of this formula, so none was compared.", "Pm is calculated as trivalent, with its 4f electrons held in the core, so their moment and levels are left out. Its PAW file is pslibrary's, regenerated with an added f projector that was set by agreement with VASP.", "Promethium has no stable isotope, so this crystal is radioactive.", "Without spin–orbit coupling, the gap in r²SCAN+rVV10 of a compound of Pb, Bi or Po can be far wider than the real one, as it is in PbTe and Bi₂Te₃.", "With spin–orbit coupling a gap in r²SCAN+rVV10 is usually too narrow, so it needn't be nearer the real one than the gap without."], "structure": {"cell": {"a": 7.204, "b": 4.146, "c": 7.987, "beta": 107.36}, "sites": [["Rb", "1a", 0, 0, 0], ["Rb", "1e", 0.5, 0.5, 0], ["Pm", "1f", 0, 0.5, 0.5], ["Bi", "1g", 0.5, 0, 0.5], ["S", "2m", 0.2323, 0, 0.6998], ["S", "2n", 0.2649, 0.5, 0.2985]], "relaxed_in": "r²SCAN+rVV10", "before_relaxation": {"source": "a calculated one from the Alexandria database", "space_group": "P2/m", "cell": {"a": 7.276, "b": 4.197, "c": 8.074, "beta": 107.4}, "sites": [["Rb", "1a", 0, 0, 0], ["Rb", "1e", 0.5, 0.5, 0], ["Pm", "1f", 0, 0.5, 0.5], ["Bi", "1g", 0.5, 0, 0.5], ["S", "2m", 0.2304, 0, 0.6971], ["S", "2n", 0.2648, 0.5, 0.3009]]}}, "values": {"formation_energy_eV_per_atom": -1.542, "energy_above_hull_meV_per_atom": 0, "band_gap_eV": 2.37, "gap_is_direct": false, "least_direct_gap_eV": 2.54, "density_g_per_cm3": 4.76, "volume_Å3_per_atom": 28.46, "magnetic_order_without_4f_moments": "none", "formation_energy_with_spin_orbit_eV_per_atom": -1.497, "band_gap_with_spin_orbit_eV": 1.87, "least_direct_gap_with_spin_orbit_eV": 2.0, "dimensions_of_bonding": 3, "is_polar": false, "nearest_neighbours_Å": {"Pm–S": 2.84, "Bi–S": 2.85, "Rb–S": 3.3}, "neighbours": {"Rb1": "6 S (4 at 3.30 and 2 at 3.31 Å) [RbS₆ octahedron, angles 78 to 102°]", "Rb2": "6 S (2 at 3.31 and 4 at 3.32 Å) [RbS₆ octahedron, angles 77 to 103°]", "Pm": "6 S at 2.84 Å [PmS₆ octahedron, angles 86 to 94°]", "Bi": "6 S at 2.85 Å [BiS₆ octahedron, angles 86 to 94°]", "S1": "2 Pm at 2.84 Å, 1 Bi at 2.85 Å and 3 Rb (1 at 3.31 and 2 at 3.32 Å)", "S2": "1 Pm at 2.84 Å, 2 Bi at 2.85 Å and 3 Rb (2 at 3.30 and 1 at 3.31 Å)"}, "lowest_mixture_of_other_formulas": [{"formula": "RbBiS2", "space_group": "R-3m", "share_of_atoms": 0.5, "formation_energy_eV_per_atom": -0.934, "structure_is_from": "the Materials Project"}, {"formula": "RbPmS2", "space_group": "R-3m", "share_of_atoms": 0.5, "formation_energy_eV_per_atom": -2.145, "structure_is_by_analogy": true}], "energy_above_that_mixture_meV_per_atom": -3}, "notes_on_the_results": {"notes": ["Through its 6 S, Pm shares edges with 2 Pm and 4 Bi. Through its 6 S, Bi shares edges with 4 Pm and 2 Bi. That count leaves out Rb.", "Formation energies here have false steps from one lanthanide to the next. The energy above the hull mostly cancels these steps. These calculations overstate the lanthanides' contraction. In our r²SCAN tests against measured cells, insulators' volumes were typically 2% too large with Pr or Nd and 1 to 2% too small with Dy to Tm, against 0.5% too large with Y, La or Lu.", "No moments survive from a start with parallel spins.", "The band gap is indirect, from the zone-boundary point k = (0, 0.5, 0.5) to the zone-boundary point k = (0, 0, 0.5). The least direct gap lies at the zone-boundary point k = (0.5, 0, 0). Here k is in the reciprocal axes of the conventional cell.", "The earlier builds can't add it with PAW files that hold 4f electrons in the core. The two runs' gaps are 1.87 eV with the coupling and 2.37 eV without it, and the gap that is given adds that change to the ground state's own."], "on_the_method": {"known_error": "On compounds with a large volume per atom in our tests, it missed measured formation enthalpies by 0.06 eV per atom and volumes by 1.7% on average. Its competing phases and elements may have used any of our builds. Put on one zero, their energies agreed within 0.13 meV per atom in nine of ten, but about one magnetic run in fifty ended in another state."}}, "run_times": {"relaxation_and_ground_state": ["The learned potential PET-OMat, first guess at the structure, which DFT may not use (8 atoms): 9 s on 4 vCPUs (AMD EPYC).", "Our DFT code, r²SCAN+rVV10 single point, 2 runs (8 atoms): 14 s (168 k-points) and 17 s (48 k-points, spin-polarised) on 4 vCPUs (Intel Xeon).", "Our DFT code, r²SCAN+rVV10 relaxation (8 atoms, 48 k-points, 5 steps): 23 s on 4 vCPUs (Intel Xeon).", "Our DFT code, r²SCAN+rVV10 single point with band energies (8 atoms, 48 k-points, bands at 98 k-points): 6 s on 16 vCPUs (Intel Xeon).", "Our DFT code, r²SCAN+rVV10 single point with band energies (8 atoms, 48 k-points, bands at 26 k-points): 12 s on 4 vCPUs (Intel Xeon).", "Our DFT code, r²SCAN+rVV10 single point with band energies (8 atoms, 32 k-points, bands at 11 k-points): 13 s on 4 vCPUs (Intel Xeon).", "Our DFT code, r²SCAN+rVV10+SOC single point with band energies (8 atoms, 32 k-points, bands at 11 k-points, with a search for the band edges over many further k-points): 59 s on 4 vCPUs (Intel Xeon).", "Together these used 11 vCPU-minutes."]}}